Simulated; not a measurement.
{"formula": "Ag2HgSiSe3S", "space_group": "Cm", "property": "electric field gradients and quadrupole couplings", "method": {"name": "r²SCAN+rVV10", "program": "dft", "known_error": "These runs use's own PAW data, which differ from the ground state's."}, "notes": ["The gradients are for atoms at rest. Vzz is the tensor's principal value of largest size. A coupling is the size of eQVzz/h, for the isotope's tabulated quadrupole moment Q (Stone, IAEA, INDC(NDS)-0833, 2021). A site's number counts its element's sites in the structure's order.", "Spin–orbit coupling is left out, which can move the gradients at and beside Hg. In our tests it moved some heavy elements' by next to nothing, and Bi's in Bi₂Se₃ by over half.", "We haven't compared a gradient at Hg with measurement, so the known error doesn't cover it.", "The remaining notes are on the crystal's structure and ground state.", "r²SCAN+rVV10 puts Cu's and Ag's filled d levels too high, so such a compound's gap is typically 0.6 to 1.1 eV too narrow, and can close."], "caution": "Some of these results are doubtful; see the notes after them.", "structure": {"cell": {"a": 8.231, "b": 8.087, "c": 7.086, "beta": 124.68}, "sites": [["Ag", "4b", 0, 0.2214, 0], ["Hg", "2a", 0.583, 0, 0.4999], ["Si", "2a", 1.0373, 0, 0.4787], ["Se", "2a", 0.6978, 0, 0.2219], ["Se", "4b", 0.1248, 0.2212, 0.7218], ["S", "2a", 0.165, 0, 0.2922]], "relaxed_in": "r²SCAN+rVV10", "starting_structure": "a calculated one from the Open Quantum Materials Database"}, "values": {"sites": {"Ag": {"Vzz_1e21_V_per_m2": -7.75, "asymmetry": 0.54}, "Hg": {"Vzz_1e21_V_per_m2": 35.0, "asymmetry": 0.06, "Vzz_axis": "at 90° to its shortest bond (to Se)", "isotope": "201Hg", "quadrupole_coupling_size_MHz": 327, "highest_NQR_line_MHz": 164}, "Si": {"Vzz_1e21_V_per_m2": -1.58, "asymmetry": 0.1}, "Se1": {"Vzz_1e21_V_per_m2": -24.2, "asymmetry": 0.74}, "Se2": {"Vzz_1e21_V_per_m2": -21.9, "asymmetry": 0.92}, "S": {"Vzz_1e21_V_per_m2": 9.91, "asymmetry": 0.34, "isotope": "33S", "quadrupole_coupling_size_MHz": 16.6, "highest_NQR_line_MHz": 8.47}}}, "ground_state": {"method": "r²SCAN+rVV10", "program": "dft", "energy_above_hull_meV_per_atom": 42, "magnetic_order": "none"}, "notes_on_the_results": {"notes": ["Where the asymmetry is near 1, Vzz's sign and axis say little.", "The remaining notes are on the crystal's structure and ground state.", "The crystal's relaxation moved far from the starting structure."]}, "run_times": {"this_property": ["r²SCAN+rVV10 single point with electric field gradients (8 atoms, 200 k-points): 17 s on 4 vCPUs (AMD EPYC)."]}}